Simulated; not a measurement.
{"formula": "Ge(SO3)2", "space_group": "P2_1/c", "property": "point defect", "of": {"defect": "C on O's site", "site": ["O", "4e", 0.2771, 0.1717, 0.9733]}, "method": {"name": "DD-RSH-CAM supercell at one k-point, with the atoms held where r²SCAN left them after a search in PBEsol, and corrected for its size", "program": "VASP 6.6.1, with our DFT code for the band gap and the permittivities, and pydefect 0.10.1 for the correction", "known_error": "Four deep acceptors' levels were 0.4 to 1.2 eV deeper than measured."}, "notes": ["In our tests on nine oxides of Zn, Cd or main-group metals, DD-RSH-CAM's gap was always wider than the measured one, by 0.7 eV on average. So this gap may be too wide, and levels may lie nearer one edge or both than is given.", "The remaining notes are on the crystal's structure and ground state.", "The gap in r²SCAN is typically 20 to 30% too narrow, by our tests."], "caution": "Some of these results are doubtful; see the notes after them.", "values": {"host_band_gap_eV": 7.27, "stable_charges": null, "transition_levels": [{"charges": "+4/+1", "above_valence_band_eV": null, "below_conduction_band_eV": null}, {"charges": "+1/0", "above_valence_band_eV": 3.98, "below_conduction_band_eV": 3.29}, {"charges": "0/-1", "above_valence_band_eV": 4.92, "below_conduction_band_eV": 2.36}, {"charges": "-1/-2", "above_valence_band_eV": 6.22, "below_conduction_band_eV": 1.05}]}, "structure": {"cell": {"a": 4.907, "b": 6.643, "c": 8.67, "beta": 123.88}, "sites": [["Ge", "2a", 0, 0, 0], ["S", "4e", 0.32, 0.1866, 0.8086], ["O", "4e", 0.206, 0.0934, 0.2457], ["O", "4e", 0.2771, 0.1717, 0.9733], ["O", "4e", 0.3035, 0.7152, 0.5857]], "relaxed_in": "r²SCAN", "starting_structure": "a guess, made by putting other elements into another crystal's structure, and relaxing or resizing it with learned potentials"}, "ground_state": {"method": "r²SCAN", "program": "our DFT code", "energy_above_hull_meV_per_atom": 32, "magnetic_order": "none"}, "notes_on_the_results": {"notes": ["Charges from +4 to −2 were calculated, in a supercell of 72 atoms whose images lie 9.8 Å apart. There, at one mean-value k-point, away from Γ, VASP relaxed 26 defect structures with PBEsol, and then, with r²SCAN, the best at each charge that the defect held. A relaxation stops, often at its first step in the second functional, once it is predicted to gain under 4 meV more in the first or 8 meV in the second, and that gain is counted. One that runs out of steps may have up to 50 meV left. The size correction (after Kumagai and Oba) uses a static permittivity of 6.0 to 8.7 by axis. Of three sites it is on the one that is lowest at a charge of −2, by 0.10 and 0.32 eV in PBEsol. Its other charges were started only there, and on another site its levels may differ.", "VASP then ran DD-RSH-CAM on six of the defect's structures and on the perfect cell, with the atoms held. Those are the states that were stable in r²SCAN or might become so, and the hybrid hasn't tested any other charge. The valence-band top is the perfect cell's highest level, moved by r²SCAN's step from its k-point to the true top, and the gap of 7.3 eV is DD-RSH-CAM's by our DFT code. DD-RSH-CAM's share of exact exchange falls from 100% at short range to 33% at long range, which is the inverse of the crystal's electronic permittivity, and is half way between at 0.3 Å.", "As the Fermi level rises through the gap, the defect's charge seems to go from +4 to +1, then 0, then −1, then −2. (+4/+1) isn't settled: at a charge of +3, its electron might trap itself in so polar a crystal, and no distortion that would trap it was calculated. The charge of +1 may not be stable at all, since the state at a charge of +2 may lie lower. (+1/0) lies 3.98 eV above the valence-band top and 3.29 eV below the conduction-band bottom. (0/−1) lies 4.92 eV above the valence-band top and 2.36 eV below the conduction-band bottom. (−1/−2) lies 6.22 eV above the valence-band top and 1.05 eV below the conduction-band bottom.", "Counting from the valence-band top, the study from r²SCAN's energies, in HSE06's gap of 5.1 eV, has (+4/+1) unsettled at 1.09 eV; (+1/0) at 2.52 eV; (0/−1) unsettled at 3.99 eV; (−1/−2) at 4.40 eV. That puts (+1/0) 2.54 eV and (−1/−2) 0.66 eV below HSE06's conduction-band bottom. That study's energy at a charge of −1 isn't plain r²SCAN's, whose self-interaction tends to spread a carrier. The trapped hole's energy is taken from its orbital, as calculated in the same structure without that carrier.", "At a charge of −2, it has 1 S at 1.59 Å and 1 Ge at 1.88 Å, where O had 1 S at 1.56 Å and 1 Ge at 1.89 Å, and lies 0.3 Å off the site. At a charge of −1, with one unpaired electron and 67% of the atoms' spin on one C, it has 1 S at 1.57 Å and 1 Ge at 1.87 Å, where O had 1 S at 1.56 Å and 1 Ge at 1.89 Å. At a charge of 0, it has 1 O at 1.18 Å and 1 Ge at 1.99 Å, where O had 1 S at 1.56 Å and 1 Ge at 1.89 Å (of which 1 S is now 1.95 Å away), and lies 0.7 Å off the site, and one O atom has moved 2.2 Å off its site. At a charge of +1, with one unpaired electron and 58% of the atoms' spin on one S, it has 1 O at 1.18 Å and 1 Ge at 1.99 Å, where O had 1 S at 1.56 Å and 1 Ge at 1.89 Å (of which 1 S is now 1.94 Å away), and lies 0.8 Å off the site, and one O atom has moved 1.8 Å off its site. At a charge of +4, it has 1 O at 1.13 Å, where O had 1 S at 1.56 Å and 1 Ge at 1.89 Å (of which 1 Ge is now 2.26 Å away and 1 S is now 3.04 Å away), and lies 0.7 Å off the site, and one S atom has moved 1.4 Å away from the defect's site.", "At a charge of +4, DD-RSH-CAM leaves a force of 3.3 eV/Å, net of any in the perfect cell, on an atom, so that state might gain up to some tenths of an eV by relaxing. With self-interaction taken out, the study in r²SCAN traps a hole 4.40 eV from the valence-band top, at a charge of −1. Methods can differ by half an eV or more on such a carrier, even on one structure.", "These further numbers aren't settled. By DD-RSH-CAM's own states, at +4, +1, 0, −1 and −2, (+4/+1) lies 2.08 eV above the valence-band top.", "No charge more positive than +4 was calculated, though it may reach one, so a level may be missing. Only the nearest neighbours are listed, so longer bonds may be left out."]}, "run_times": {"this_property": ["Our DFT code, r²SCAN DFPT permittivity and Born charges with their ground state (18 atoms, 48 k-points, further k-points of its own for the field's response): 20 s on 16 vCPUs (Intel Xeon).", "Our DFT code, RPA@r²SCAN dielectric matrix at one q-point with its ground state (18 atoms, 2 k-points, 979 empty bands, 150 eV screening cutoff): 15 s on 16 vCPUs (AMD EPYC).", "Our DFT code, DD-RSH-CAM single point (18 atoms, 24 k-points): 38 s on 16 vCPUs (AMD EPYC).", "Our DFT code, DD-RSH-CAM's screened stand-in single point with band energies (18 atoms, 24 k-points, bands at 1 k-point): 39 s on 16 vCPUs (AMD EPYC).", "Our DFT code, r²SCAN single point (18 atoms, 48 k-points): 13 s on 4 vCPUs (Intel Xeon).", "Our DFT code, HSE06 single point with band energies (18 atoms, 24 k-points, bands at 1 k-point): 39 s on 16 vCPUs (AMD EPYC).", "Our DFT code, r²SCAN single point with band energies (18 atoms, 72 k-points, bands at 4 k-points): 13 s on 4 vCPUs (AMD EPYC).", "Our DFT code, r²SCAN DFPT Γ-point phonons, permittivity and Born charges with their ground state (18 atoms, 48 k-points, further k-points of its own for the field's response): 35 s on 16 vCPUs (AMD EPYC).", "pydefect, finite-size charge corrections, 41 runs: 2 to 4 s each on 4 vCPUs, summing to 1.7 min.", "Its runs, timed or not, include those on the perfect crystal, and the semilocal search for the defect's structures."]}}